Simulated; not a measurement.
{"formula": "Ag2InF5", "space_group": "Cmcm", "property": "Seebeck coefficient against doping and temperature", "of": {"carriers": "electrons"}, "method": {"name": "Boltzmann equation at a constant relaxation time, on HSE06's bands with spin–orbit coupling, as our own script fitted them to its levels and r²SCAN's", "program": "The DFT code and BoltzTraP2 26.3.1", "known_error": "In our only tests with gaps over 1 eV in r²SCAN, on three oxides and TiCoSb, whose gaps reach 2.2 eV, it fell short of all 14 measured coefficients, typically by a third. Our checks add no k-points between the lines that a note describes, so a value can occasionally be off by several times what they show, above all where many bands cross near an edge, as in a supercell."}, "notes": ["Each mass is that of one parabolic band with as many electrons and the same conductivity or Seebeck coefficient.", "The values without an axis are for grains of all orientations side by side.", "While one sign of carrier conducts, the coefficient depends on how the relaxation time changes with energy, and not on its length. The second set of values has scattering in proportion to the density of states, which in doped crystals missed measurements by more, nearly always falling short, and sometimes had the wrong sign.", "The highest power factor is sought among the dopings of 10¹⁷ to 10²¹ per cm³ that give the coefficient the carriers' own sign, and leave the Fermi level within 0.5 eV of the gap.", "Doping only moves the Fermi level in the static crystal's bands, which is crude at 10²¹ per cm³. Phonon drag and polarons are left out, and whether the crystal can be so doped or so heated isn't calculated.", "The remaining notes are on the crystal's structure and ground state.", "r²SCAN puts Cu's and Ag's filled d levels too high, so such a compound's gap is typically 1 to 2 eV too narrow, and can close."], "caution": "The crystal's structure or ground state is in some doubt; see the notes after the results.", "values": {"net_doping_per_cm3": [1e+18, 1e+19, 1e+20, 1e+21], "seebeck_coefficient_microvolt_per_K": {"300 K": [-414, -222, -73, null], "600 K": [-503, -307, -131, null], "900 K": [-557, -360, -174, null]}, "seebeck_coefficient_with_scattering_by_density_of_states_microvolt_per_K": {"300 K": [-370, -182, -49, null], "600 K": [-458, -263, -95, null], "900 K": [-509, -313, -133, null]}, "seebeck_coefficient_by_axis_microvolt_per_K": {"a": {"300 K": [-413, -222, -73, null], "600 K": [-503, -307, -131, null], "900 K": [-557, -360, -174, null]}, "b": {"300 K": [-414, -222, -73, null], "600 K": [-503, -307, -131, null], "900 K": [-556, -359, -174, null]}, "c": {"300 K": [null, null, -73, null], "600 K": [-503, -308, -131, null], "900 K": [-557, -360, -174, null]}}, "conductivity_over_relaxation_time_1e18_per_ohm_m_s": {"300 K": [0.052, 0.52, 5.1, null], "600 K": [0.051, 0.51, 5.0, null], "900 K": [0.05, 0.5, 4.9, null]}, "conductivity_over_relaxation_time_by_axis_1e18_per_ohm_m_s": {"a": {"300 K": [0.054, 0.54, 5.3, null], "600 K": [0.053, 0.53, 5.2, null], "900 K": [0.052, 0.52, 5.2, null]}, "b": {"300 K": [0.057, 0.57, 5.6, null], "600 K": [0.056, 0.56, 5.5, null], "900 K": [0.055, 0.55, 5.4, null]}, "c": {"300 K": [null, null, 4.3, null], "600 K": [0.044, 0.44, 4.3, null], "900 K": [0.043, 0.43, 4.2, null]}}, "fermi_level_above_the_conduction_band_bottom_eV": {"300 K": [-0.06, 0.01, 0.14, null], "600 K": [-0.17, -0.05, 0.12, null], "900 K": [-0.31, -0.12, 0.1, null]}, "conductivity_mass_in_electron_masses": {"300 K": [0.54, 0.54, 0.56, null], "600 K": [0.55, 0.55, 0.56, null], "900 K": [0.56, 0.56, 0.57, null]}, "seebeck_mass_in_electron_masses": {"300 K": [0.54, 0.54, 0.54, null], "600 K": [0.54, 0.54, 0.54, null], "900 K": [0.54, 0.54, 0.55, null]}, "highest_power_factor_over_relaxation_time_1e10_W_per_m_K2_s": {"300 K": 3.1, "600 K": 8.6, "900 K": 16}, "doping_at_that_power_factor_per_cm3": {"300 K": 3e+19, "600 K": 1e+20, "900 K": 2e+20}, "seebeck_coefficient_at_that_power_factor_microvolt_per_K": {"300 K": -132, "600 K": -133, "900 K": -130}, "gap_of_these_bands_eV": 2.95}, "structure": {"cell": {"a": 4.228, "b": 12.565, "c": 10.418}, "sites": [["Ag", "8f", 0, 0.1264, 0.1054], ["In", "4c", 0, 0.827, 0.25], ["F", "4c", 0, 0.3081, 0.25], ["F", "8f", 0, 0.058, 0.6122], ["F", "8f", 0, 0.2901, 0.6091]], "relaxed_in": "r²SCAN", "starting_structure": "a calculated one from the Alexandria database"}, "ground_state": {"method": "r²SCAN", "program": "dft", "energy_above_hull_meV_per_atom": 59, "magnetic_order": "none"}, "notes_on_the_results": {"notes": ["The bands are r²SCAN's, corrected by a fit to HSE06's own levels at 36 k-points. Near the edges the fit misses a point that is left out of it by about 4 meV, on average.", "The bands have a gap of 2.95 eV, against a gap of 1.53 eV in r²SCAN with spin–orbit coupling.", "Within 0.3 eV of their bottom, the conduction bands have minima at Γ (one valley).", "The sums count the calculated bands' states within 1.2 eV of the band edges, with BoltzTraP2's limit on the Fermi function's argument (fd._FD_XMAX) set to 60. For the second set, our script finds the mean squared velocity at each energy in bins of 0.005 meV, on up to eight randomly shifted k-meshes.", "BoltzTraP2 interpolated the bands from 512 k-points that symmetry leaves distinct, and misses further points near the edges by about 1 meV. The crystal's lattice planes lie up to 10.4 Å apart, so each k-point near a band edge was put on a line of 12 across the zone, at right angles to those planes. As a check, the sums were repeated with lines of half as many, and with a Fourier series that is smoother from one line to the next, each time with other random shifts. That changes the given tables of Seebeck coefficients and conductivities by 5% or less, with a coefficient's size taken as at least 86 μV/K and at most 500. Any that it changes by over 5%, or doesn't give, is null, as is an axis's coefficient wherever its conductivity is. So is any mass or power factor that rests on one, or itself changes by over 10%, or whose best doping isn't settled.", "A Seebeck coefficient is also null where the Fermi level would lie over 0.5 eV beyond the gap, which wasn't calculated.", "The remaining notes are on the crystal's structure and ground state.", "The crystal lies 59 meV per atom above another structure of this formula, one from Alexandria in space group Pnma."]}, "run_times": {"this_property": ["r²SCAN+SOC single point with band energies, 6 runs (16 atoms, 48 k-points): from 10 s (bands at 6 k-points) to 35 s (bands at 79 k-points) on 16 vCPUs (AMD EPYC), summing to 2.2 min.", "Gaussian-process model of a hybrid's correction to the bands, 3 runs: 2 to 3 s each on 4 vCPUs (Intel Xeon), summing to 7 s.", "HSE06+SOC single point with band energies, 2 runs (16 atoms, 12 k-points, light settings): 1.7 min (bands at 12 k-points) and 2.3 min (bands at 18 k-points) on 16 vCPUs (AMD EPYC).", "r²SCAN+SOC single point with band energies, 4 runs (16 atoms, 48 k-points, bands at 77 k-points): 31 s to 1.9 min each on 16 vCPUs (Intel Xeon), summing to 3.5 min.", "BoltzTraP2, band interpolation and Boltzmann transport, 3 runs (16 atoms, 17 bands): from 24 s (512 irreducible k-points) to 30 s (289 irreducible k-points) on 4 vCPUs (AMD EPYC), summing to 81 s.", "BoltzTraP2, band interpolation and search for valleys (16 atoms, 17 bands, 210 irreducible k-points): 4 s on 4 vCPUs (AMD EPYC).", "Together these used 2.7 vCPU-hours."]}}